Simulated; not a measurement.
{"formula": "CuNb2O6", "space_group": "C2/m", "property": "a calculation that gave no result", "of": {"calculation": "magnetocrystalline anisotropy", "settings": {"functional": "r2SCAN", "self-consistent": false}}, "method": {"name": "magnetocrystalline anisotropy, for the crystal as relaxed in r²SCAN+U (U = 3 eV on Cu)", "program": "dft"}, "notes": ["The remaining notes are on the crystal's structure and ground state.", "In our tests on ten oxides and oxychlorides of divalent Cu, the gap in r²SCAN with a U missed measured ones by 0.4 eV on average, and was from 1.0 too narrow to 0.4 too wide.", "r²SCAN+U can choose the wrong magnetic order, or give one to a crystal that really has none."], "structure": {"cell": {"a": 9.786, "b": 3.78, "c": 6.421, "beta": 113.42}, "sites": [["Cu", "2a", 0, 0, 0], ["Nb", "4i", 0.1844, 0, 0.6529], ["O", "4i", 0.0131, 0, 0.7142], ["O", "4i", 0.3044, 0, 0.4294], ["O", "4i", 0.3453, 0, 0.9136]], "relaxed_in": "r²SCAN+U (U = 3 eV on Cu)", "starting_structure": "a calculated one from the Open Quantum Materials Database"}, "ground_state": {"method": "r²SCAN+U", "program": "dft", "energy_above_hull_meV_per_atom": 48, "magnetic_order": "antiferromagnetic"}, "notes_on_the_results": {"notes": ["The anisotropy is not settled, since second variation couldn't be solved, and self-consistent runs alone aren't made for an order of so low a symmetry. The finest k-mesh has 54 points, with a smearing of 0.05 eV.", "The remaining notes are on the crystal's structure and ground state.", "The crystal lies 48 meV per atom above another structure of this formula, a measured one (COD 1006090) in space group P2_1/c."]}, "run_times": {"this_calculation": ["r²SCAN single point with force-theorem magnetic anisotropy, stopped by an error (18 atoms, 54 k-points, spin-polarised): 28 s on 16 vCPUs (AMD EPYC).", "r²SCAN single point (18 atoms, 54 k-points, spin-polarised): 25 s on 4 vCPUs (AMD EPYC).", "pymatgen, Ewald sums of magnetic dipoles: 1 s on 4 vCPUs (AMD EPYC).", "Together these used 9.2 vCPU-minutes."]}}